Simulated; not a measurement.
{"formula": "Ba2GeTe2Se2", "space_group": "P2_1/m", "property": "point defect", "of": {"defect": "Te on Se's site"}, "method": {"name": "HSE06 supercell at one k-point, with the atoms held where r²SCAN+rVV10 left them after a search in PBEsol, and corrected for its size", "program": "VASP 6.6.1, with our DFT code for the band gap and the permittivities, and pydefect 0.10.1 for the correction", "known_error": "This sort of defect wasn't checked systematically, but donors' levels deeper than 0.1 eV were 0.3 eV from measured ones on average, and anion vacancies' 0.5 eV; it binds localised holes less deeply than our study in r²SCAN, by up to 2 eV in the widest gaps."}, "notes": ["Charges from +2 to −2 were calculated, in a supercell of 56 atoms whose images lie 12.3 Å apart. There, at one mean-value k-point, away from Γ, VASP relaxed 14 defect structures with PBEsol, and then, with r²SCAN+rVV10, the best at each charge that the defect held. A relaxation stops, often at its first step in the second functional, once it is predicted to gain under 4 meV more in the first or 8 meV in the second, and that gain is counted. One that runs out of steps may have up to 50 meV left. The size correction (after Kumagai and Oba) uses a static permittivity of 11.3 to 14.1 by axis.", "An electron that might trap itself beside it wasn't sought. Only the nearest neighbours are listed, so longer bonds may be left out.", "The remaining notes are on the crystal's structure and ground state.", "Without spin–orbit coupling, a narrow gap in r²SCAN+rVV10 of a compound of Sb, Te, Hg or Tl can be too wide as well as too narrow.", "With spin–orbit coupling a gap in r²SCAN+rVV10 is usually too narrow, so it needn't be nearer the real one than the gap without."], "structure": {"cell": {"a": 7.429, "b": 7.211, "c": 9.296, "beta": 108.36}, "sites": [["Ba", "2e", 0.219, 0.25, 0.0546], ["Ba", "2e", 0.2292, 0.25, 0.5568], ["Ge", "2e", 0.7856, 0.25, 0.1989], ["Te", "2e", 0.6062, 0.25, 0.3955], ["Te", "2e", 0.6144, 0.25, 0.9112], ["Se", "4f", 0.0039, 0.0041, 0.7458]], "relaxed_in": "r²SCAN+rVV10", "starting_structure": "a calculated one from the Materials Project"}, "values": {"host_band_gap_eV": 1.55, "stable_charges": [0], "transition_levels": []}, "ground_state": {"method": "r²SCAN+rVV10", "program": "our DFT code", "energy_above_hull_meV_per_atom": 0, "magnetic_order": "none"}, "notes_on_the_results": {"notes": ["VASP then ran HSE06 on four of the defect's structures and on the perfect cell, with the atoms held. Those are the states that were stable in r²SCAN or might become so, and the hybrid hasn't tested any other charge. The valence-band top is the perfect cell's highest level, moved by r²SCAN's step from its k-point to the true top, and the gap of 1.6 eV is HSE06's by our DFT code. These values leave out spin–orbit coupling, which narrows the ground state's gap by 0.11 eV.", "The defect is neutral at every Fermi level, with no level found in the gap. No positive state was found to be stable in the gap (though the crossing (+1/0) lies only 0.20 eV inside the valence band). No negative state was found to be stable in the gap (though the crossing (0/−2) lies only 0.12 eV inside the conduction band).", "Counting from the valence-band top, the study from r²SCAN+rVV10's energies, in the same gap, has (+1/0) at 0.02 eV. That study's energy at a charge of +1 isn't plain r²SCAN's, whose self-interaction tends to spread a carrier. The trapped hole's energy is taken from its orbital, as calculated in the same structure without that carrier.", "At a charge of 0, it has 1 Ge at 2.55 Å and 4 Ba at 3.42 to 3.46 Å, where Se had 1 Ge at 2.36 Å and 4 Ba at 3.30 to 3.39 Å."]}, "run_times": {"this_property": ["Our DFT code, r²SCAN single point (14 atoms, 24 k-points): 16 s on 4 vCPUs (AMD EPYC).", "Our DFT code, r²SCAN single point (14 atoms, 90 k-points): 15 s on 16 vCPUs (AMD EPYC).", "Our DFT code, r²SCAN single point with band energies (14 atoms, 24 k-points, bands at 75 k-points): 16 s on 16 vCPUs (AMD EPYC).", "Our DFT code, r²SCAN single point with band energies (14 atoms, 24 k-points, bands at 22 k-points): 26 s on 4 vCPUs (AMD EPYC).", "Our DFT code, HSE06 single point with band energies (14 atoms, 36 k-points, bands at 3 k-points): 3.2 min on 32 vCPUs (AMD EPYC).", "Our DFT code, r²SCAN single point with band energies (14 atoms, 40 k-points, bands at 4 k-points): 19 s on 4 vCPUs (AMD EPYC).", "Our DFT code, r²SCAN DFPT Γ-point phonons, permittivity and Born charges with their ground state (14 atoms, 60 k-points, further k-points of its own for the field's response): 3.7 min on 16 vCPUs (AMD EPYC).", "pydefect, finite-size charge corrections, 21 runs: 2 to 4 s each on 4 vCPUs, summing to 50 s.", "Its runs, timed or not, include those on the perfect crystal, and the semilocal search for the defect's structures."]}}